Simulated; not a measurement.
{"formula": "PbBi2F8", "space_group": "C2/m", "property": "effective masses", "method": {"name": "r²SCAN without spin–orbit coupling or phonons, as the bare bands' conductivity masses, averaged over each edge's carriers at 300 K", "program": "The DFT code and BoltzTraP2 26.3.1", "known_error": "Without spin–orbit coupling, masses in compounds of Tl, Pb, Bi, Po or At can be far off, and in our tests on two lead chalcogenides were about four times the measured ones or more."}, "notes": ["A carrier's mass is the harmonic mean over directions.", "The distance to the next band is the least at one k-point, among the states within 0.1 eV of the edge.", "Spin–orbit coupling on its heavy atoms can change the masses markedly.", "Coordinates of k are in the reciprocal axes of the conventional cell.", "The remaining notes are on the crystal's structure and ground state.", "Without spin–orbit coupling, the gap in r²SCAN of a compound of Pb, Bi or Po can be far wider than the real one, as it is in PbTe and Bi₂Te₃.", "With spin–orbit coupling a gap in r²SCAN is usually too narrow, so it needn't be nearer the real one than the gap without."], "caution": "Some of these results are doubtful; see the notes after them.", "values": {"electron_mass_mₑ": 1.4, "electron_masses_by_direction_mₑ": {"at 18° from [10−1]": 0.77, "at 10° from [101]": 1.4, "along b": 5.7}, "electron_density_of_states_mass_mₑ": 3.4, "effective_density_of_conduction_states_at_300_K_per_cm3": 1.6e+20, "conduction_bottom_at": "near k = (0.52, 0, −0.45)", "distance_to_the_next_conduction_band_eV": 0.01, "hole_mass_mₑ": 2.2, "hole_masses_by_direction_mₑ": {"at 15° from [10−1]": 1.7, "along b": 2.4, "at 13° from [101]": 2.6}, "hole_density_of_states_mass_mₑ": 3.3, "effective_density_of_valence_states_at_300_K_per_cm3": 1.5e+20, "valence_top_at": "near k = (0.36, 0, 0.45)", "distance_to_the_next_valence_band_eV": 0.23}, "structure": {"cell": {"a": 7.137, "b": 10.592, "c": 4.339, "beta": 102.54}, "sites": [["Pb", "2a", 0, 0, 0], ["Bi", "4h", 0, 0.3208, 0.5], ["F", "4g", 0, 0.2424, 0], ["F", "4i", 0.3677, 0, 0.1921], ["F", "8j", 0.1862, 0.1357, 0.5754]], "relaxed_in": "r²SCAN", "starting_structure": "a calculated one from the Alexandria database"}, "ground_state": {"method": "r²SCAN", "program": "dft", "energy_above_hull_meV_per_atom": 33, "magnetic_order": "none"}, "notes_on_the_results": {"notes": ["HSE06 puts the conduction bottom at zone-boundary point k = (0.5, 0.5, −0.5), so the electrons' masses may differ from these."]}, "run_times": {"this_property": ["r²SCAN single point with band energies, 2 runs (11 atoms, 72 k-points): 8 s (bands at 2 k-points) and 20 s (bands at 109 k-points) on 4 vCPUs (Intel Xeon).", "r²SCAN single point with band energies, 4 runs (11 atoms, 72 k-points): from 7 s (bands at 252 k-points) to 25 s (bands at 320 k-points) on 16 vCPUs (Intel Xeon), summing to 66 s.", "BoltzTraP2, band interpolation and Boltzmann transport (11 atoms, 4 bands, 593 irreducible k-points): 6 s on 4 vCPUs (Intel Xeon).", "Together these used 20 vCPU-minutes."]}}